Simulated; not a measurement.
{"formula": "NiS", "space_group": "R3m", "property": "relaxed structure and ground state", "method": {"name": "LDA", "program": "dft", "in_general": "The crystal is relaxed with density functional theory in a plane-wave PAW code, using LDA, the local density approximation, with spin. DFT starts from a learned potential's guess (PET-MAD or PET-OMat) where that lies near the starting structure, and from the starting structure too where the guess goes far. A few collinear magnetic orders are tried wherever a moment survives, and the relaxation keeps the starting symmetry unless such an order lowers it. All this is at 0 K, for perfectly ordered crystals, without zero-point energy, spin–orbit coupling, a Hubbard U or long-range dispersion forces.", "caveats": ["Its PAW files were made for PBE, and in tests two programs' LDA formation energies typically differed by 0.01 eV per atom, and by 0.02 in oxides."]}, "values": {"volume_Å3_per_atom": 12.81, "density_g_per_cm3": 5.88, "formation_energy_eV_per_atom": -0.525, "band_gap_eV": 0.0, "magnetic_order": "none"}, "structure": {"cell": {"a": 9.311, "c": 3.072}, "sites": [["Ni", "9b", 0.0882, 0.9118, 0], ["S", "9b", 0.2209, 0.7791, 0.1455]], "relaxed_in": "LDA", "starting_structure": "a measured one from the Crystallography Open Database", "before_relaxation": {"space_group": "R3m", "cell": {"a": 9.607, "c": 3.143}, "sites": [["Ni", "9b", 0.0877, 0.9123, 0], ["S", "9b", 0.2211, 0.7789, 0.1421]]}}, "measured": ["Measured at an unlisted temperature: a = 9.607 Å and c = 3.143 Å (Grice and Ferguson, The Canadian Mineralogist 12, 248, 1974; COD 9004078). The relaxed volume is 8.2% smaller. In the measured cell, the relaxed fractional coordinates put every atom within 0.01 Å of its measured place."], "notes_on_the_results": {"notes": ["Relaxed NiS: space group R3m, 6 atoms in the primitive cell, 12.81 Å³ per atom, 5.88 g/cm³", "Neighbours: Ni has 5 S (1 at 2.19, 2 at 2.21 and 2 at 2.30 Å) and 2 Ni at 2.46 Å. S has 5 Ni (1 at 2.19, 2 at 2.21 and 2 at 2.30 Å).", "Formation energy: −0.525 eV per atom, from ferromagnetic fcc Ni (space group Fm-3m) and orthorhombic S₈ (space group Fddd).", "Magnetism: no moments. No lower state came from starting with parallel or opposed spins.", "Band gap (LDA): none, so it is a metal. The density of states at the Fermi level, averaged over about 0.1 eV, is 0.44 per eV per atom."]}, "run_times": {"this_calculation": ["LDA single point, 10 runs: from 4 s (6 atoms, 432 k-points, light settings) to 17 s (12 atoms, 216 k-points, spin-polarised, light settings) on 4 vCPUs (AMD EPYC), summing to 97 s.", "LDA relaxation, 2 runs (6 atoms): 9 s (512 k-points, 5 steps) and 14 s (1,458 k-points, 4 steps) on 4 vCPUs (AMD EPYC).", "LDA single point with band energies (6 atoms, 686 k-points, bands at 333 k-points): 12 s on 4 vCPUs (AMD EPYC).", "Together these used 8.8 vCPU-minutes."]}}